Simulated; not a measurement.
{"formula": "BaCaLaSbO6", "space_group": "P-1", "property": "elastic stiffness", "method": {"name": "r²SCAN, from the stresses under strains of about 1% with the atoms relaxed, at 0 K", "program": "dft", "known_error": "In our tests of r²SCAN on semiconductors and insulators without moments, the bulk modulus was typically 6% from the measured one (167 crystals), and the shear modulus 4%, mostly too high (57)."}, "notes": ["The constants are the independent ones, in Voigt's notation, with x along a and y in the plane of a and b.", "The first three moduli are a polycrystal's, as Hill's means of Reuss's and Voigt's bounds, and they give the sound speeds and the Debye temperature. The hydrostatic bulk modulus is a single crystal's, in the limit of zero pressure. The minimum conductivity is Cahill's estimate of what vibrations alone would carry in the same solid fully disordered, at high temperature, and isn't the crystal's.", "An elastically stable crystal can still have unstable vibrations.", "The values leave out spin–orbit coupling.", "The remaining notes are on the crystal's structure and ground state.", "The gap in r²SCAN is typically 20 to 30% too narrow, by our tests."], "values": {"bulk_modulus_GPa": 128, "shear_modulus_GPa": 47.1, "young_modulus_GPa": 126, "poisson_ratio": 0.34, "elastically_stable": true, "elastic_constants_GPa": {"C11": 191, "C12": 119, "C13": 79.0, "C22": 189, "C23": 95.9, "C33": 205, "C44": 44.2, "C55": 39.2, "C66": 73.1, "C14": 10.7, "C15": -9.3, "C16": 15.5, "C24": -5.4, "C25": -0.3, "C26": 6.3, "C34": -16.1, "C35": -4.4, "C36": 11.5, "C45": -6.3, "C46": -4.8, "C56": 9.3}, "density_g_per_cm3": 5.82, "hydrostatic_bulk_modulus_GPa": 127, "bulk_modulus_bounds_GPa": [127, 130], "shear_modulus_bounds_GPa": [43.5, 50.6], "universal_anisotropy_index": 0.86, "bulk_over_shear_modulus": 2.73, "young_moduli_along_x_y_z_GPa": [104, 99.2, 147], "linear_compressibilities_along_x_y_z_per_TPa": [2.89, 2.03, 2.97], "longitudinal_sound_speed_km_per_s": 5.73, "transverse_sound_speed_km_per_s": 2.84, "mean_sound_speed_km_per_s": 3.19, "debye_temperature_K": 383, "minimum_lattice_thermal_conductivity_W_per_m_K": 1.0}, "structure": {"cell": {"a": 5.957, "b": 5.987, "c": 8.541, "alpha": 90.33, "beta": 90.42, "gamma": 90.24}, "sites": [["Ba", "2i", 0.0082, 0.5271, 0.75], ["Ca", "2i", 0.4984, 0.9698, 0.2452], ["La", "1a", 0, 0, 0], ["La", "1h", 0.5, 0.5, 0.5], ["Sb", "1b", 0, 0, 0.5], ["Sb", "1e", 0.5, 0.5, 0], ["O", "2i", 0.1009, 0.9871, 0.2741], ["O", "2i", 0.1787, 0.2767, 0.5256], ["O", "2i", 0.2218, 0.3202, 0.9846], ["O", "2i", 0.2752, 0.8256, 0.5644], ["O", "2i", 0.3323, 0.7823, 0.9431], ["O", "2i", 0.4473, 0.5695, 0.2269]], "relaxed_in": "r²SCAN", "starting_structure": "a calculated one from the Alexandria database"}, "ground_state": {"method": "r²SCAN", "program": "dft", "energy_above_hull_meV_per_atom": 75, "magnetic_order": "none"}, "run_times": {"this_property": ["r²SCAN relaxation in a fixed cell for the elastic constants, 13 runs (20 atoms, 64 k-points): from 13 s to 29 s (both of those: 5 steps) on 16 vCPUs (AMD EPYC), summing to 5.0 min."]}}